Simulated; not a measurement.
{"formula": "Rb2Ag2NpS4", "space_group": "C2/m", "property": "Mössbauer parameters", "of": {"nucleus": "237Np"}, "method": {"name": "r²SCAN+rVV10", "program": "dft", "known_error": "In our tests its isomer shifts missed 6 measured ones by 6 mm/s on average, of a range of 92."}, "notes": ["The parameters are for atoms at rest. They are calculated with harder PAW data than usual. Velocities are for the γ ray of 59.54 keV. The coupling is eQVzz, for the ground level's tabulated quadrupole moment Q of +3886 mb (Stone, IAEA, INDC(NDS)-0833, 2021).", "The isomer shift is against NpAl₂, from the density at the nucleus by a straight line that is fitted to the measured shifts of 6 sites. So few sites, of which only one is in a metal, make the known error itself unsure. The one of Np(VI) was missed by 16 mm/s when it was left out of the fit. We haven't compared this nucleus's calculated couplings with measured ones.", "Spin–orbit coupling is left out, which can move the gradients at and beside Np. In our tests it moved some heavy elements' by next to nothing, and Bi's in Bi₂Se₃ by over half.", "The gradients are those of the magnetic state, whose order, uneven filling of the orbitals or slight distortion can give a site a gradient or an asymmetry that the structure's symmetry forbids.", "The remaining notes are on the crystal's structure and ground state.", "A partly filled 5f shell has several states in r²SCAN, and a calculation can end in one that is up to 0.1 eV per atom above the lowest, with another gap and another ranking of the magnetic orders.", "The ground state's moments on neptunium are the spins alone, without the orbital moments that spin–orbit coupling brings. The real moments on neptunium, and their order, may be quite different, or they may vanish.", "r²SCAN puts the filled 5f levels of neptunium too high and the empty ones too low, so the real gap may be much wider than r²SCAN's.", "r²SCAN+rVV10 can choose the wrong magnetic order, or give one to a crystal that really has none."], "structure": {"cell": {"a": 14.947, "b": 4.109, "c": 7.815, "beta": 109.94}, "sites": [["Rb", "4i", 0.1352, 0, 0.5671], ["Ag", "4i", 0.3195, 0, 0.0191], ["Np", "2a", 0, 0, 0], ["S", "4i", 0.1901, 0, 0.1865], ["S", "4i", 0.4892, 0, 0.2299]], "relaxed_in": "r²SCAN+rVV10", "starting_structure": "a calculated one from the Alexandria database"}, "values": {"sites": {"Np": {"isomer_shift_mm_per_s": 1, "quadrupole_coupling_mm_per_s": null}}}, "ground_state": {"method": "r²SCAN+rVV10", "program": "dft", "energy_above_hull_meV_per_atom": 0, "magnetic_order": "antiferromagnetic"}, "notes_on_the_results": {"notes": ["At Np the calculation gives a quadrupole coupling eQVzz of +26.84 mm/s, from Vzz = +13.7 at 67° to its shortest bond (to S) and η = 0.04, with Vzz in 10²¹ V/m².", "No quadrupole coupling is given as a value, since the f shell may be partly filled, and this calculation can't be relied on for which of its orbitals are filled.", "No hyperfine field is given, since at Np it usually comes mostly from the 5f electrons' orbital moment, which needs spin–orbit coupling."]}, "run_times": {"this_property": ["r²SCAN+rVV10 single point with electric field gradients, with its SCF unconverged (18 atoms, 100 k-points, spin-polarised, 800 eV cutoff): 27 min on 16 vCPUs (Intel Xeon).", "r²SCAN+rVV10 single point with electric field gradients (18 atoms, 100 k-points, spin-polarised, 800 eV cutoff): 42 min on 32 vCPUs (Intel Xeon).", "Together these used 30 vCPU-hours."]}}